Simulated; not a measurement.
{"formula": "CaNiSi", "space_group": "P2_13", "property": "orbital make-up of the electronic states", "method": {"name": "r²SCAN, with Löwdin's projections of the states", "program": "our DFT code", "known_error": "In our tests on 61 crystals, our DFT code and VASP agreed within 0.05 eV on a centre and 1 point on a share nine times in ten, but another choice of orbitals often changes a share by 10 to 60% of itself, and typically moves a centre by 0.1 eV, or by 0.3 for an early metal's d and 0.7 for a metal's p."}, "notes": ["Our DFT code projects the states on free atoms' orbitals, made orthogonal by Löwdin's method, and our own script averages over energy, so counts and shares are approximate.", "A shell's centre is the mean energy of the middle 80% of its filled states, over all its element's atoms, and its marks are the means around their 10% and 90% points. Its count includes its share of the bonds, so a formally empty shell has one too.", "Energies are from the Fermi level, and states are counted down to −12 eV, or −17 for Si 3p. A shell may have gaps between its marks, so its centre is a mean and needn't be a level. Weight in a distant band can pull a mark far out, and the centre too.", "Densities of states are of both spins, and are converged to about 5%, except beside narrow peaks and in dips. Those at the Fermi level are averaged over about 0.1 eV, so beside a steep edge they take in its tail.", "The rest of the states lies in shells that aren't named, such as most elements' outer s, or in no orbital, as between the atoms. Most metals' empty p shells aren't projected on, so their neighbours' counts and shares take in part of that weight.", "The empty d shell of Ca is projected on for the shares, and not for the counts.", "The d shell of Ca is wide enough to take in part of the neighbours' states, so its weight at the Fermi level can be too high."], "structure": {"cell": {"a": 6.099}, "sites": [["Ca", "4a", 0.114, 0.114, 0.114], ["Ni", "4a", 0.8371, 0.8371, 0.8371], ["Si", "4a", 0.4093, 0.4093, 0.4093]], "relaxed_in": "r²SCAN", "starting_structure": "a calculated one from the Alexandria database"}, "values": {"filled_shells": {"Ni 3d": {"electrons_per_atom": 9.0, "centre_eV": -2.22, "lower_mark_eV": -3.5, "upper_mark_eV": -1.3}, "Si 3p": {"electrons_per_atom": 3.5, "centre_eV": -2.85, "lower_mark_eV": -4.5, "upper_mark_eV": -0.7}}, "states_at_the_fermi_level_per_eV_per_atom": 0.2, "mean_states_per_eV_per_atom_in_ranges_from_the_fermi_level": {"−1.5 to 0 eV": 0.59, "−0.3 to 0 eV": 0.23, "0 to 0.3 eV": 0.25, "0 to 1.5 eV": 0.43}, "shares_at_the_fermi_level_percent": {"Si 3p": 37, "Ni 3d": 25, "Ca 3d": 25, "the rest": 13}, "states_at_the_fermi_level_per_eV_per_atom_of_its_element": {"Ca 3d": 0.15, "Ni 3d": 0.15, "Si 3p": 0.23}}, "ground_state": {"method": "r²SCAN", "program": "our DFT code", "energy_above_hull_meV_per_atom": 13, "magnetic_order": "none"}, "notes_on_the_results": {"notes": ["Within 1.5 eV of the Fermi level the density of states, per eV and atom and averaged over about 0.1 eV, is highest (1.31) at the lower end of that range. Within 1.5 eV of the Fermi level it is lowest (0.18) at +0.85 eV.", "The remaining notes are on the crystal's structure and ground state.", "The crystal lies 13 meV per atom above another structure of this formula, one built by analogy with a form of CaPdSi, in space group P2_1/c."]}, "run_times": {"this_property": ["Our DFT code, r²SCAN single point with density of states, 2 runs (12 atoms, 6×6×6 k-mesh, 11×11×11 k-mesh for the density of states): 29 to 41 s each on 16 vCPUs (Intel Xeon).", "Of these, the runs added for the analysis of the shells (methods run: r²SCAN) used 7.7 vCPU-minutes.", "Of these, the runs added for the analysis of the Fermi level (methods run: r²SCAN) used 11 vCPU-minutes.", "A calculation may also rest on runs that weren't added for it."]}}